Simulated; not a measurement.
{"formula": "K2SnGeCl6", "space_group": "R3", "property": "relaxed structure and formation energy", "method": {"name": "r²SCAN+rVV10", "program": "dft"}, "notes": ["A learned potential took the relaxation's first steps, and DFT finished it. No distortion of lower symmetry was looked for, except any that an order of spins or orbitals brings, so the crystal may be unstable against one.", "The values with spin–orbit coupling rest on a further run, with no atom moved. All the others leave it out.", "The hull is built from a list of measured and predicted phases of these elements, in the same method. Most of those were relaxed by a learned potential and then loosely by DFT, which in a few left the potential's cell as it was.", "A label such as K1 counts that element's sites, in the structure's order.", "The formation energy is relative to bcc K, grey Sn, diamond Ge and Cl₂ molecules.", "Our list of phases has no other structure of this formula, so none was compared.", "The gap of a halide in r²SCAN+rVV10 is typically 25 to 35% too narrow, by our tests.", "With spin–orbit coupling a gap in r²SCAN+rVV10 is usually too narrow, so it needn't be nearer the real one than the gap without."], "values": {"formation_energy_eV_per_atom": -1.559, "energy_above_hull_meV_per_atom": 56, "cohesive_energy_eV_per_atom": 3.28, "band_gap_eV": 2.63, "gap_is_direct": true, "least_direct_gap_eV": 2.63, "density_g_per_cm3": 2.56, "volume_Å3_per_atom": 31.27, "magnetic_order": "none", "formation_energy_with_spin_orbit_eV_per_atom": -1.556, "band_gap_with_spin_orbit_eV": 2.47, "least_direct_gap_with_spin_orbit_eV": 2.47, "dimensions_of_bonding": 3, "is_polar": true, "nearest_neighbours_Å": {"Ge–Cl": 2.4, "Sn–Cl": 2.57, "K–Cl": 3.12}, "neighbours": {"K1": "6 Cl (3 at 3.15 and 3 at 3.20 Å) [KCl₆ octahedron, angles 80 to 105°]", "K2": "6 Cl (3 at 3.12 and 3 at 3.24 Å) [KCl₆ octahedron, angles 78 to 106°]", "Sn": "6 Cl (3 at 2.57 and 3 at 3.21 Å) [SnCl₃ trigonal pyramid]", "Ge": "6 Cl (3 at 2.40 and 3 at 3.11 Å) [GeCl₃ trigonal pyramid]", "Cl1": "1 Sn at 2.57 Å, 1 Ge at 3.11 Å and 2 K at 3.12 and 3.20 Å", "Cl2": "1 Ge at 2.40 Å, 2 K at 3.15 and 3.24 Å and 1 Sn at 3.21 Å"}, "lowest_mixture_of_other_formulas": [{"formula": "K2SnCl6", "space_group": "P2_1/c", "share_of_atoms": 0.9, "formation_energy_eV_per_atom": -1.794, "structure_is_from": "the Materials Project"}, {"formula": "Ge", "share_of_atoms": 0.1}], "energy_above_that_mixture_meV_per_atom": 56}, "structure": {"cell": {"a": 7.369, "c": 19.952}, "sites": [["K", "3a", 0, 0, 0], ["K", "3a", 0, 0, 0.5005], ["Sn", "3a", 0, 0, 0.7054], ["Ge", "3a", 0, 0, 0.2082], ["Cl", "9b", 0.0171, 0.6182, 0.4407], ["Cl", "9b", 0.0376, 0.4108, 0.9375]], "relaxed_in": "r²SCAN+rVV10", "before_relaxation": {"source": "a calculated one from the Alexandria database", "space_group": "R3", "cell": {"a": 7.45, "c": 21.082}, "sites": [["K", "3a", 0, 0, 0], ["K", "3a", 0, 0, 0.499], ["Sn", "3a", 0, 0, 0.7086], ["Ge", "3a", 0, 0, 0.2115], ["Cl", "9b", 0.0121, 0.612, 0.4396], ["Cl", "9b", 0.0319, 0.4136, 0.9368]]}}, "notes_on_the_results": {"notes": ["Through its 6 Cl, Sn shares corners with 6 Ge. Through its 6 Cl, Ge shares corners with 6 Sn. That count leaves out K.", "No moments survive from a start with parallel spins.", "The band gap is direct, at Γ."], "on_the_method": {"known_error": "On compounds with a large volume per atom in our tests, it missed measured formation enthalpies by 0.06 eV per atom and volumes by 1.7% on average. Its competing phases and elements may have used any of our builds. Put on one zero, their energies agreed within 0.13 meV per atom in nine of ten, but about one magnetic run in fifty ended in another state."}}, "run_times": {"relaxation_and_ground_state": ["The learned potential PET-MAD, first guess at the structure, which DFT may not use (10 atoms): 10 s on 4 vCPUs (AMD EPYC).", "r²SCAN+rVV10 single point, 3 runs (10 atoms): from 10 s (25 k-points) to 20 s (5×5×5 k-mesh) on 4 vCPUs (Intel Xeon), summing to 45 s.", "r²SCAN+rVV10 relaxation (10 atoms, 3×3×3 k-mesh, 7 steps): 26 s on 4 vCPUs (Intel Xeon).", "r²SCAN+rVV10 single point with band energies, 2 runs (10 atoms, 3×3×3 k-mesh): 13 s (bands at 10 k-points) and 24 s (bands at 40 k-points) on 4 vCPUs (Intel Xeon).", "r²SCAN+rVV10+SOC single point with band energies, 2 runs (10 atoms, 25 k-points): 9 s (with a search for the band edges over many further k-points) and 11 s (bands at 7 k-points) on 16 vCPUs (Intel Xeon).", "Together these used 13 vCPU-minutes."]}}